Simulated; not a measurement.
{"formula": "CaLaIn2", "space_group": "P4/mmm", "property": "electric field gradients and quadrupole couplings", "method": {"name": "r²SCAN", "program": "dft", "known_error": "In our tests on 74 crystals, 83 quadrupole couplings of various elements lay typically 10% from the measured ones, and within 25% four times in five, though small ones can be far off."}, "notes": ["The gradients are for atoms at rest. Vzz is the tensor's principal value of largest size. A coupling is the size of eQVzz/h, for the isotope's tabulated quadrupole moment Q (Stone, IAEA, INDC(NDS)-0833, 2021).", "Spin–orbit coupling is left out, which can move the gradients at and beside In. In our tests it moved some heavy elements' by next to nothing, and Bi's in Bi₂Se₃ by over half."], "caution": "Some of these results are doubtful; see the notes after them.", "values": {"sites": {"Ca": {"Vzz_1e21_V_per_m2": -0.08, "asymmetry": 0.0, "isotope": "43Ca", "quadrupole_coupling_size_MHz": 0.079, "highest_NQR_line_MHz": 0.017}, "La": {"Vzz_1e21_V_per_m2": -0.73, "asymmetry": 0.0, "isotope": "139La", "quadrupole_coupling_size_MHz": 3.64, "highest_NQR_line_MHz": 0.78}, "In": {"Vzz_1e21_V_per_m2": -0.76, "asymmetry": 0.0, "Vzz_axis": "along c", "isotope": "115In", "quadrupole_coupling_size_MHz": 14.2, "highest_NQR_line_MHz": 2.37}}}, "structure": {"cell": {"a": 3.862, "c": 7.937}, "sites": [["Ca", "1a", 0, 0, 0], ["La", "1b", 0, 0, 0.5], ["In", "2h", 0.5, 0.5, 0.2359]], "relaxed_in": "r²SCAN", "starting_structure": "a calculated one from the Alexandria database"}, "ground_state": {"method": "r²SCAN", "program": "dft", "energy_above_hull_meV_per_atom": 13, "magnetic_order": "none"}, "notes_on_the_results": {"notes": ["By Löwdin's projections, In's p orbital along the axis of Vzz holds 0.76 electrons, and the two across it 0.75 each on average. These counts move charge from anions to cations, so they compare only between sites with like neighbours, and to about 0.03 electron. In our tests an imbalance of under 0.2 electron followed the gradient poorly.", "At Ca and La, a coarser mesh of k-points may change the gradient by up to a quarter, or by 0.04 × 10²¹ V/m² where it is small.", "The remaining notes are on the crystal's structure and ground state.", "The crystal's relaxation began in space group Pmmm with 4 atoms in the primitive cell, and ended within 0.03 Å of the higher symmetry of space group P4/mmm.", "Another structure of this formula, one built by analogy with a form of CaCeIn₂, in space group Fm-3m, lies 6 meV per atom below the crystal."]}, "run_times": {"this_property": ["r²SCAN single point with electric field gradients (4 atoms, 8,712 k-points): 24 s on 16 vCPUs (Intel Xeon).", "r²SCAN single point with electric field gradients (4 atoms, 3,150 k-points): 18 s on 4 vCPUs (AMD EPYC).", "r²SCAN single point (4 atoms, 1,728 k-points): 12 s on 4 vCPUs (AMD EPYC).", "Together these used 8.4 vCPU-minutes."]}}